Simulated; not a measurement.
{"formula": "Cs3Hg2PaSe6", "space_group": "C2/m", "property": "electric field gradients and quadrupole couplings", "method": {"name": "r²SCAN+rVV10", "program": "dft", "known_error": "These runs use's own PAW data, which differ from the ground state's."}, "notes": ["The gradients are for atoms at rest. Vzz is the tensor's principal value of largest size. A coupling is the size of eQVzz/h, for the isotope's tabulated quadrupole moment Q (Stone, IAEA, INDC(NDS)-0833, 2021). A site's number counts its element's sites in the structure's order.", "Spin–orbit coupling is left out, which can move the gradients at and beside Hg and Pa. In our tests it moved some heavy elements' by next to nothing, and Bi's in Bi₂Se₃ by over half.", "We haven't compared a gradient at Hg with measurement, so the known error doesn't cover it.", "The remaining notes are on the crystal's structure and ground state.", "Few compounds of Pa have been made, so a missing competing phase is likelier than usual.", "The gap in r²SCAN+rVV10 is typically 20 to 30% too narrow, by our tests.", "With spin–orbit coupling a gap in r²SCAN+rVV10 is usually too narrow, so it needn't be nearer the real one than the gap without."], "structure": {"cell": {"a": 6.99, "b": 14.309, "c": 8.362, "beta": 104.03}, "sites": [["Cs", "2a", 0, 0, 0], ["Cs", "4g", 0, 0.3115, 0], ["Hg", "4h", 0, 0.1488, 0.5], ["Pa", "2d", 0, 0.5, 0.5], ["Se", "4i", 0.3234, 0, 0.7467], ["Se", "8j", 0.2474, 0.1467, 0.3286]], "relaxed_in": "r²SCAN+rVV10", "starting_structure": "a calculated one from the Alexandria database"}, "values": {"sites": {"Cs1": {"Vzz_1e21_V_per_m2": -12.8, "asymmetry": 0.5, "isotope": "133Cs", "quadrupole_coupling_size_MHz": 1.06, "highest_NQR_line_MHz": 0.222}, "Cs2": {"Vzz_1e21_V_per_m2": 12.4, "asymmetry": 0.59, "isotope": "133Cs", "quadrupole_coupling_size_MHz": 1.03, "highest_NQR_line_MHz": 0.212}, "Hg": {"Vzz_1e21_V_per_m2": -54.0, "asymmetry": 0.0, "Vzz_axis": "towards a neighbouring Se", "isotope": "201Hg", "quadrupole_coupling_size_MHz": 505, "highest_NQR_line_MHz": 253}, "Pa": {"Vzz_1e21_V_per_m2": -27.1, "asymmetry": 0.38}, "Se1": {"Vzz_1e21_V_per_m2": -8.21, "asymmetry": 0.37}, "Se2": {"Vzz_1e21_V_per_m2": 29.7, "asymmetry": 0.24}}}, "ground_state": {"method": "r²SCAN+rVV10", "program": "dft", "energy_above_hull_meV_per_atom": 55, "magnetic_order": "none"}, "run_times": {"this_property": ["r²SCAN+rVV10 single point with electric field gradients (12 atoms, 108 k-points): 63 s on 4 vCPUs (Intel Xeon)."]}}